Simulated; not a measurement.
{"formula": "Co5MnO12", "space_group": "C2/m", "property": "Bader charges", "method": {"name": "r²SCAN+U+rVV10 (U = 2.3 eV on Co and 1.7 eV on Mn), with Bader's analysis of the density", "program": "our DFT code", "known_error": "In our tests on over 100 crystals, our DFT code's and VASP's mean charges of an element differed by 0.01 e in the median, and by about 0.3 e at most, in perchlorates, where our DFT code's match a calculation with all the electrons."}, "notes": ["Sites are numbered by element in the order of the structure's list, and are given only where an element's atoms differ by 0.05 e or more.", "A Bader charge is not an oxidation state: in a salt it's usually smaller, and in an alloy it also counts how the atoms share the space.", "Our own script averages the atoms' charges, and gives any maximum of the density on a bond between two like atoms of a non-metal or metalloid to those atoms.", "The remaining notes are on the crystal's structure and ground state.", "In our tests on oxides, the gap in r²SCAN with a U missed measured ones by 0.5 eV on average, and was about as often too wide as too narrow.", "r²SCAN+U+rVV10 can choose the wrong magnetic order, or give one to a crystal that really has none."], "values": {"mean_charges_e": {"Co": 1.68, "Mn": 2.0, "O": -0.87}, "charges_of_unlike_sites_e": {"O1": -0.9, "O2": -0.85, "O3": -0.84, "O4": -0.89}, "mean_basin_volumes_Å3": {"Co": 6.7, "Mn": 6.7, "O": 11.6}}, "structure": {"cell": {"a": 4.902, "b": 8.388, "c": 8.879, "beta": 79.06}, "sites": [["Co", "2a", 0, 0, 0], ["Co", "4g", 0, 0.3333, 0], ["Co", "4h", 0, 0.1667, 0.5], ["Mn", "2d", 0, 0.5, 0.5], ["O", "4i", 0.2022, 0, 0.392], ["O", "4i", 0.3695, 0, 0.8935], ["O", "8j", 0.1306, 0.1666, 0.1062], ["O", "8j", 0.2053, 0.331, 0.392]], "relaxed_in": "r²SCAN+U+rVV10 (U = 2.3 eV on Co and 1.7 eV on Mn)", "starting_structure": "a calculated one from the Materials Project"}, "ground_state": {"method": "r²SCAN+U+rVV10", "program": "our DFT code", "energy_above_hull_meV_per_atom": 183, "magnetic_order": "antiferromagnetic"}, "run_times": {"this_property": ["Our DFT code, r²SCAN+U+rVV10 single point with Bader charges (36 atoms, 126 k-points, spin-polarised): 75 s on 16 vCPUs (AMD EPYC)."]}}